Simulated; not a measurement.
{"formula": "CaGeSiO5", "space_group": "C2/c", "property": "band gap", "method": {"name": "HSE06, without phonons or spin–orbit coupling, but for the values that name the coupling", "program": "dft"}, "notes": ["HSE06's band edges were sought on its k-mesh, at points where the ground state's bands lie at or near their edges, and where its own levels pointed to a narrower gap. So a place that symmetry doesn't fix is usually taken from those bands, and is only rough.", "Coordinates of k are in the reciprocal axes of the conventional cell."], "structure": {"cell": {"a": 6.483, "b": 8.606, "c": 6.767, "beta": 113.52}, "sites": [["Ca", "4e", 0, 0.3326, 0.25], ["Ge", "4a", 0, 0, 0], ["Si", "4e", 0, 0.6843, 0.25], ["O", "4e", 0, 0.0714, 0.25], ["O", "8f", 0.1014, 0.2063, 0.6121], ["O", "8f", 0.1887, 0.433, 0.9148]], "relaxed_in": "r²SCAN", "starting_structure": "a calculated one from the Open Quantum Materials Database"}, "values": {"band_gap_eV": 5.73, "gap_type": "indirect", "valence_top_at": "near k = (0.41, 0.04, −0.17)", "conduction_bottom_at": "Γ", "least_direct_gap_eV": 5.87, "least_direct_gap_at": "Γ", "band_gap_with_spin_orbit_eV": 5.73}, "ground_state": {"method": "r²SCAN", "program": "dft", "energy_above_hull_meV_per_atom": 0, "band_gap_eV": 4.56, "magnetic_order": "none"}, "notes_on_the_results": {"notes": ["Spin–orbit coupling doesn't change the gap in r²SCAN on this structure, and so is taken not to change HSE06's."], "on_the_method": {"known_error": "In our tests on crystals other than halides to which it gave 4 to 6 eV, HSE06 missed 14 measured band gaps by 0.4 eV on average, nearly always too narrow, and 28 edges of absorption by as much, either way."}}, "run_times": {"this_property": ["HSE06 single point with band energies (16 atoms, 30 k-points, bands at 5 k-points): 14 s on 16 vCPUs (AMD EPYC).", "r²SCAN+SOC single point with band energies (16 atoms, 63 k-points, with a search for the band edges over many further k-points): 20 s on 16 vCPUs (AMD EPYC).", "Together these used 9.1 vCPU-minutes.", "Of these, the runs added for a study of the band edges with spin–orbit coupling (methods run: r²SCAN+SOC) used 5.3 vCPU-minutes.", "A calculation may also rest on runs that weren't added for it."]}}